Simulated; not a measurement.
{"formula": "PdAg3Au2", "space_group": "P6/mmm", "property": "relaxed structure and formation energy", "method": {"name": "r²SCAN", "program": "dft", "known_error": "On alloys and other crystals with few anions or none in our tests, it missed measured formation enthalpies by 0.05 eV per atom and volumes by 1.5% on average. Its competing phases and elements may have used any of our builds. Put on one zero, their energies agreed within 0.13 meV per atom in nine of ten, but about one magnetic run in fifty ended in another state."}, "notes": ["A learned potential took the relaxation's first steps, and DFT finished it. No distortion of lower symmetry was looked for, except any that an order of spins or orbitals brings, so the crystal may be unstable against one.", "The values with spin–orbit coupling rest on a further run, with no atom moved. All the others leave it out.", "The hull is built from a list of measured and predicted phases of these elements, in the same method. Most of those were relaxed by a learned potential and then loosely by DFT, which in a few left the potential's cell as it was.", "In our tests the cohesive energies of 22 transition metals missed by 0.4 eV per atom on average, and a compound carries its elements' errors in proportion.", "The states at the Fermi level are averaged over about 0.1 eV.", "A label such as Au1 counts that element's sites, in the structure's order.", "The formation energy is relative to fcc Pd (ferromagnetic in r²SCAN, unlike the real metal; the moments lower that metal by about 10 meV per Pd atom), fcc Ag and fcc Au.", "Our list of phases has no other structure of this formula, so none was compared."], "values": {"formation_energy_eV_per_atom": -0.013, "energy_above_hull_meV_per_atom": 93, "cohesive_energy_eV_per_atom": 3.27, "band_gap_eV": 0.0, "states_at_fermi_level_per_eV_per_atom": 0.28, "unenhanced_sommerfeld_coefficient_mJ_per_K2_per_mol_of_atoms": 0.67, "density_g_per_cm3": 13.29, "volume_Å3_per_atom": 17.16, "magnetic_order": "none", "formation_energy_with_spin_orbit_eV_per_atom": -0.011, "band_gap_with_spin_orbit_eV": 0.0, "states_at_fermi_level_with_spin_orbit_per_eV_per_atom": 0.29, "dimensions_of_bonding": 3, "is_polar": false, "nearest_neighbours_Å": {"Pd–Ag": 2.66, "Au–Au": 2.77}, "neighbours": {"Pd": "3 Ag at 2.66 Å, 2 Pd at 2.77 Å and 6 Au at 3.01 Å", "Ag": "1 Pd at 2.66 Å, 4 Ag (2 at 2.69 and 2 at 2.77 Å) and 6 Au (4 at 3.00 and 2 at 3.03 Å)", "Au1": "2 Au at 2.77 Å and 12 Ag at 3.03 Å", "Au2": "2 Au at 2.77 Å, 8 Ag at 3.00 Å and 4 Pd at 3.01 Å"}, "lowest_mixture_of_other_formulas": [{"formula": "PdAg2Au", "space_group": "P4/mmm", "share_of_atoms": 0.5, "formation_energy_eV_per_atom": -0.116, "structure_is_from": "Alexandria"}, {"formula": "PdAg6Au5", "space_group": "Immm", "share_of_atoms": 0.5, "formation_energy_eV_per_atom": -0.095, "structure_is_from": "Alexandria"}], "energy_above_that_mixture_meV_per_atom": 93}, "structure": {"cell": {"a": 9.273, "c": 2.765}, "sites": [["Pd", "2c", "1/3", "2/3", 0], ["Ag", "6l", 0.1678, 0.3356, 0], ["Au", "1b", 0, 0, 0.5], ["Au", "3g", 0.5, 0, 0.5]], "relaxed_in": "r²SCAN", "before_relaxation": {"source": "a calculated one from the Alexandria database", "space_group": "P6/mmm", "cell": {"a": 9.375, "c": 2.794}, "sites": [["Pd", "2c", "1/3", "2/3", 0], ["Ag", "6l", 0.1681, 0.3362, 0], ["Au", "1b", 0, 0, 0.5], ["Au", "3g", 0.5, 0, 0.5]]}}, "notes_on_the_results": {"notes": ["No lower state came from starting with parallel or opposed spins."]}, "run_times": {"relaxation_and_ground_state": ["The learned potential PET-MAD, first guess at the structure, which DFT may not use (12 atoms): 14 s on 4 vCPUs (Intel Xeon).", "r²SCAN single point, 8 runs (12 atoms): from 19 s (208 k-points, light settings) to 51 s (208 k-points, spin-polarised, light settings) on 4 vCPUs (Intel Xeon), summing to 4.6 min.", "r²SCAN single point, 3 runs (24 atoms, spin-polarised, light settings): from 11 s (112 k-points) to 54 s (104 k-points) on 16 vCPUs, summing to 89 s.", "r²SCAN relaxation, 2 runs (12 atoms): 17 s (208 k-points, 6 steps) and 19 s (486 k-points, 4 steps) on 16 vCPUs (Intel Xeon).", "r²SCAN single point with band energies (12 atoms, 350 k-points, bands at 124 k-points): 17 s on 16 vCPUs (Intel Xeon).", "r²SCAN single point with density of states (12 atoms, 176 k-points, 1,408-point k-mesh for the density of states): 17 s on 16 vCPUs (Intel Xeon).", "r²SCAN+SOC single point with density of states (12 atoms, 176 k-points, 1,408-point k-mesh for the density of states): 59 s on 16 vCPUs (Intel Xeon).", "Together these used 78 vCPU-minutes."]}}